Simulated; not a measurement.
{"formula": "C9H5AsS2", "space_group": "P2_1/c", "property": "band gap", "method": {"name": "HSE06, without phonons or spin–orbit coupling, but for the values that name the coupling", "program": "dft", "known_error": ""}, "notes": ["HSE06's band edges were sought on its k-mesh, at points where the ground state's bands lie at or near their edges, and where its own levels pointed to a narrower gap. So a place that symmetry doesn't fix is usually taken from those bands, and is only rough.", "Coordinates of k are in the reciprocal axes of the conventional cell."], "structure": {"cell": {"a": 10.377, "b": 6.127, "c": 15.244, "beta": 118.55}, "sites": [["C", "4e", 0.0232, 0.1495, 0.1856], ["C", "4e", 0.087, 0.1532, 0.9368], ["C", "4e", 0.0959, 0.5497, 0.3945], ["C", "4e", 0.1651, 0.0644, 0.2314], ["C", "4e", 0.2029, 0.6365, 0.7028], ["C", "4e", 0.2417, 0.6391, 0.4446], ["C", "4e", 0.2907, 0.1677, 0.3112], ["C", "4e", 0.3377, 0.5113, 0.5202], ["C", "4e", 0.4162, 0.0523, 0.341], ["H", "4e", 0.0045, 0.1966, 0.713], ["H", "4e", 0.2702, 0.7066, 0.9235], ["H", "4e", 0.2848, 0.177, 0.8431], ["H", "4e", 0.4531, 0.5379, 0.5699], ["H", "4e", 0.4744, 0.5921, 0.1015], ["As", "4e", 0.0793, 0.6737, 0.1029], ["S", "4e", 0.2567, 0.2217, 0.035], ["S", "4e", 0.3887, 0.6861, 0.7738]], "relaxed_in": "r²SCAN+rVV10", "starting_structure": "a measured one from the Crystallography Open Database"}, "values": {"band_gap_eV": 2.26, "gap_type": "indirect", "valence_top_at": "near k = (0, 0.39, 0)", "conduction_bottom_at": "near k = (0.49, 0.41, 0.02)", "least_direct_gap_eV": 2.31, "least_direct_gap_at": "near k = (0, 0.43, 0)", "band_gap_with_spin_orbit_eV": 2.26}, "ground_state": {"method": "r²SCAN+rVV10", "program": "dft", "energy_above_hull_meV_per_atom": 274, "band_gap_eV": 1.76, "magnetic_order": "none"}, "notes_on_the_results": {"notes": ["Spin–orbit coupling doesn't change the gap in r²SCAN on this structure, and so is taken not to change HSE06's."]}, "run_times": {"this_property": ["HSE06 single point with band energies (68 atoms, 12 k-points, bands at 9 k-points): 48 s on 32 vCPUs (Intel Xeon).", "r²SCAN single point, 2 runs (68 atoms): 7 s (12 k-points) and 20 s (50 k-points) on 16 vCPUs (Intel Xeon).", "r²SCAN single point with band energies, 3 runs (68 atoms, 12 k-points): from 18 s (bands at 49 k-points) to 32 s (bands at 45 k-points) on 16 vCPUs, summing to 80 s.", "r²SCAN+SOC single point with band energies (68 atoms, 12 k-points, with a search for the band edges over many further k-points): 49 s on 16 vCPUs (Intel Xeon).", "Together these used 67 vCPU-minutes.", "Of these, the runs added for a study of the band edges with spin–orbit coupling (methods run: r²SCAN, r²SCAN+SOC) used 42 vCPU-minutes.", "A calculation may also rest on runs that weren't added for it."]}}